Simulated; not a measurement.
{"material": "amorphous Si₅₁Al₄₉ oxynitride with 31% N", "nominal_atomic_percent": {"Al": 19.45, "N": 18.7, "O": 41.61, "Si": 20.24}, "how_its_cells_were_made": "The learned potential PET-MAD-S 1.6 cooled 6 melts of about 100 atoms (starting temperature 3700 to 4300 K) at 82 to 94 K/ps, with its pressure corrected to DFT's, to 45% of their starting temperature, and then to 300 K in a few ps. VASP, in r²SCAN+rVV10 without spin, then relaxed each glass's atoms and volume at 0 K. Springs kept the hot anions from pairing. So fast a quench leaves more disorder than a real glass has, and the composition may really crystallise or unmix.", "cell": "Number 1 of 6. One cell's values scatter about the glass's.", "atoms_in_the_cell": {"Al": 19, "N": 19, "O": 42, "Si": 21}, "structure": {"method": "A learned potential's quench, last relaxed in r²SCAN+rVV10 by our DFT code.", "cubic_cell_side_angstrom": 10.572, "positions_angstrom": {"Al": [[1.24, 7.06, 3.2], [10.18, 6.24, 9.09], [2.11, 5.05, 1.5], [5.49, 1.45, 6.01], [9.46, 8.53, 0.04], [5.48, 0.76, 2.77], [2.33, 1.85, 7.34], [8.8, 3.08, 9.69], [0.29, 1.06, 9.72], [7.96, 1.38, 1.14], [6.43, 3.98, 1.72], [6.68, 4.24, 6.93], [0.17, 10.08, 7.5], [4.96, 0.87, 0.19], [8.05, 6.71, 7.1], [4.68, 7.93, 9.7], [3.52, 10.24, 8.16], [6.52, 9.65, 4.66], [2.09, 4.12, 4.27]], "N": [[2.36, 2.43, 3.56], [9.99, 9.7, 9.24], [3.77, 0.91, 1.71], [9.01, 1.31, 10.21], [1.66, 5.11, 5.79], [3.82, 4.9, 4.36], [6.63, 5.26, 0.29], [8.37, 8.94, 1.52], [4.2, 1.38, 7.47], [5.22, 2.76, 2.81], [2.36, 7.52, 4.58], [9.79, 6.36, 7.28], [5.04, 8.91, 8.09], [1.03, 5.17, 2.99], [6.6, 4.78, 3.37], [9.52, 0.92, 7.51], [6.42, 0.42, 1.05], [2.69, 3.14, 8.6], [5.8, 3.22, 5.69]], "O": [[8.01, 3.11, 7.79], [1.23, 4.67, 0.12], [7.0, 5.69, 8.17], [0.16, 2.81, 9.23], [7.68, 3.07, 0.77], [5.58, 8.38, 5.44], [0.02, 0.94, 3.87], [3.94, 6.68, 6.62], [3.64, 10.5, 9.99], [1.41, 1.17, 0.43], [5.37, 0.56, 4.5], [9.1, 5.5, 1.68], [7.79, 7.21, 3.55], [1.48, 1.69, 5.89], [7.65, 8.35, 7.34], [8.12, 1.25, 2.87], [8.64, 7.06, 10.02], [6.61, 0.05, 6.46], [8.71, 2.25, 5.23], [3.19, 9.25, 6.53], [10.29, 3.63, 6.69], [0.42, 7.45, 10.37], [9.24, 5.23, 4.26], [5.39, 4.02, 8.31], [0.99, 5.21, 8.39], [1.69, 0.35, 8.22], [8.27, 9.5, 4.33], [9.81, 3.15, 2.86], [5.75, 8.46, 0.38], [7.29, 5.69, 5.81], [7.18, 10.36, 8.94], [9.19, 4.79, 9.79], [0.65, 9.16, 6.15], [1.88, 9.32, 1.13], [2.23, 10.26, 4.28], [3.31, 3.83, 1.43], [4.64, 6.25, 9.4], [5.01, 2.38, 10.01], [10.35, 8.0, 3.1], [2.27, 6.87, 1.56], [2.91, 8.07, 9.68], [5.97, 9.43, 2.89]], "Si": [[8.79, 8.47, 3.18], [1.39, 3.91, 9.31], [4.51, 8.18, 6.58], [7.68, 5.75, 4.19], [6.63, 9.52, 7.66], [1.91, 7.9, 0.33], [3.55, 2.53, 2.35], [6.67, 9.31, 1.4], [4.33, 2.75, 8.62], [9.28, 1.88, 3.75], [8.73, 0.27, 8.91], [5.9, 5.32, 9.34], [5.32, 3.95, 4.2], [8.26, 5.67, 0.29], [3.04, 6.08, 5.37], [1.55, 1.17, 4.35], [9.19, 2.44, 6.77], [2.0, 9.0, 5.3], [2.58, 0.16, 0.76], [0.32, 5.16, 6.8], [9.95, 4.75, 2.89]]}}, "density": {"method": "The volume that VASP's r²SCAN+rVV10 gave after the learned potential's quench.", "known_error": "It was 4% from the measured density (root mean square) in 45 oxide glasses and dense films.", "g_per_cm3": 2.87}, "thermal_conductivity": {"method": "Calculated by the harmonic theory of Allen and Feldman, in r²SCAN+rVV10 without spin, by our plane-wave PAW DFT code. That relaxed the cell's atoms again at its volume, to 0.003 eV/Å, and found its force constants by perturbation theory, at 500 eV and Γ. They were interpolated to 4×4×4 wavevectors, with the long-ranged forces of the Born charges. A mode's diffusivity sums its couplings to the others by the heat flux, and we gave that sum's delta function a Gaussian's standard deviation of 1.6 meV, which is four spacings of the lower half of the modes. The modes have Bose–Einstein statistics, and the structure is frozen at every temperature. Anharmonicity, the long free paths of sound waves, any electrons' heat and a film's interfaces are left out.", "known_error": "It usually reads low, and it failed its check on films. For about 55 bulk oxide glasses at room temperature, it gave a median 0.8 of the measured value, and 0.65 to 1.1 for eight in ten. About a quarter of those were measured as diffusivities, which we multiplied by our own heat capacities. For 19 oxide and nitride films the median was 0.8 too, but that range was 0.5 to 1.6, and it predicted the changes between one laboratory's films no better than assuming none. In–Zn and In–Ga–Zn oxides read 0.45 to 0.75, and no oxide of Hf or Zr could be checked. Other temperatures are nearly unchecked, and the cold values can be much lower still, as Si₃N₄'s was at 100 K.", "cautions": ["Some of these results are doubtful; see the notes after them."], "at_300_k_w_per_m_k": 1.15, "along_x_y_and_z_at_300_k_w_per_m_k": [1.09, 1.14, 1.22], "by_temperature_w_per_m_k": {"100 K": 0.461, "150 K": 0.713, "200 K": 0.904, "250 K": 1.05, "300 K": 1.15, "400 K": 1.29, "500 K": 1.38, "600 K": 1.43}, "notes_on_the_results": {"cautions": ["In this cell, halving or doubling the Gaussian changes the value at 100 K by 12%."]}}, "dielectric_response": {"method": "Perturbation theory in r²SCAN+rVV10 by our DFT code, on a shifted 2×2×2 mesh, with the ions' part from the harmonic modes at Γ. One soft mode can dominate that part in a cell.", "known_error": "These weren't themselves checked against measurements. In 356 oxide cells both constants were a median 2% above those of a method in VASP, whose static constant erred by about 25% against measured oxides. That one was 1.6 to 1.8 times too high for five of nine films with much La or Zr, and only 0.4 to 0.6 of the four highest measured constants, those of Nb₂O₅, SrTa₂O₆, LaLuO₃ and a bismuth borate.", "electronic_dielectric_constant": 3.0, "static_dielectric_constant": 6.82, "mean_born_charges_e": {"Al": 2.73, "N": -2.18, "O": -1.85, "Si": 3.2}}, "run_times": ["r²SCAN+rVV10 relaxation, perturbation theory with a field and Allen–Feldman sums in our DFT code (101 atoms): 323 s on 16 vCPUs (AMD EPYC)."]}